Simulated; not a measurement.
{"formula": "C8H8N8O7", "space_group": "P-1", "property": "electric field gradients and quadrupole couplings", "method": {"name": "r²SCAN+rVV10", "program": "dft", "known_error": "In our tests on 74 crystals, 83 quadrupole couplings of various elements lay typically 10% from the measured ones, and within 25% four times in five, though small ones can be far off."}, "notes": ["The gradients are for atoms at rest. Vzz is the tensor's principal value of largest size. A coupling is the size of eQVzz/h, for the isotope's tabulated quadrupole moment Q (Stone, IAEA, INDC(NDS)-0833, 2021). A site's number counts its element's sites in the structure's order.", "Our tests had no ²H, and no ¹⁴N in a molecule. Where water or a CH₃, NH₃ or NH₄ group turns, a measured coupling is an average, and can be far smaller.", "The remaining notes are on the crystal's structure and ground state.", "In a crystal of molecules, the gap in r²SCAN+rVV10 was typically 35 to 45% narrower than by G₀W₀ in our tests."], "caution": "Some of these results are doubtful; see the notes after them.", "structure": {"cell": {"a": 5.723, "b": 9.813, "c": 11.467, "alpha": 105.31, "beta": 101.77, "gamma": 96.02}, "sites": [["C", "2i", 0.0487, 0.3629, 0.3597], ["C", "2i", 0.0721, 0.383, 0.2476], ["C", "2i", 0.1005, 0.2245, 0.8059], ["C", "2i", 0.1159, 0.6759, 0.8676], ["C", "2i", 0.1607, 0.7166, 0.6345], ["C", "2i", 0.3236, 0.7625, 0.8514], ["C", "2i", 0.3339, 0.1539, 0.6413], ["C", "2i", 0.3487, 0.7802, 0.7398], ["H", "2i", 0.1762, 0.815, 0.103], ["H", "2i", 0.1944, 0.4084, 0.4424], ["H", "2i", 0.1567, 0.4073, 0.9453], ["H", "2i", 0.2539, 0.1126, 0.5418], ["H", "2i", 0.3625, 0.3994, 0.8489], ["H", "2i", 0.4025, 0.2678, 0.6645], ["H", "2i", 0.4774, 0.0952, 0.6666], ["H", "2i", 0.5102, 0.8443, 0.7343], ["O", "2i", 0.0299, 0.6666, 0.4226], ["O", "2i", 0.1097, 0.6534, 0.9687], ["O", "2i", 0.2728, 0.1509, 0.0593], ["O", "2i", 0.3237, 0.4974, 0.1555], ["O", "2i", 0.3533, 0.8248, 0.5176], ["O", "2i", 0.4552, 0.5069, 0.3484], ["O", "2i", 0.4796, 0.877, 0.0612], ["N", "2i", 0.0128, 0.9901, 0.3303], ["N", "2i", 0.091, 0.8488, 0.1739], ["N", "2i", 0.1547, 0.9797, 0.2577], ["N", "2i", 0.147, 0.1341, 0.7061], ["N", "2i", 0.1829, 0.7373, 0.5177], ["N", "2i", 0.2137, 0.3549, 0.8698], ["N", "2i", 0.2957, 0.4671, 0.2506], ["N", "2i", 0.4771, 0.167, 0.0423]], "relaxed_in": "r²SCAN+rVV10", "starting_structure": "a measured one from the Crystallography Open Database"}, "values": {"sites": {"C1": {"Vzz_1e21_V_per_m2": 4.12, "asymmetry": 0.23}, "C2": {"Vzz_1e21_V_per_m2": 2.83, "asymmetry": 0.49}, "C3": {"Vzz_1e21_V_per_m2": 1.16, "asymmetry": 0.8}, "C4": {"Vzz_1e21_V_per_m2": 3.15, "asymmetry": 0.1}, "C5": {"Vzz_1e21_V_per_m2": 2.63, "asymmetry": 0.66}, "C6": {"Vzz_1e21_V_per_m2": 2.82, "asymmetry": 0.59}, "C7": {"Vzz_1e21_V_per_m2": 4.42, "asymmetry": 0.03}, "C8": {"Vzz_1e21_V_per_m2": 4.1, "asymmetry": 0.25}, "H1": {"Vzz_1e21_V_per_m2": 2.75, "asymmetry": 0.13, "isotope": "2H", "quadrupole_coupling_size_MHz": 0.19, "highest_NQR_line_MHz": 0.148}, "H2": {"Vzz_1e21_V_per_m2": 2.78, "asymmetry": 0.01, "isotope": "2H", "quadrupole_coupling_size_MHz": 0.192, "highest_NQR_line_MHz": 0.145}, "H3": {"Vzz_1e21_V_per_m2": 3.25, "asymmetry": 0.19, "isotope": "2H", "quadrupole_coupling_size_MHz": 0.225, "highest_NQR_line_MHz": 0.179}, "H4": {"Vzz_1e21_V_per_m2": 2.73, "asymmetry": 0.08, "isotope": "2H", "quadrupole_coupling_size_MHz": 0.188, "highest_NQR_line_MHz": 0.145}, "H5": {"Vzz_1e21_V_per_m2": 3.24, "asymmetry": 0.2, "isotope": "2H", "quadrupole_coupling_size_MHz": 0.224, "highest_NQR_line_MHz": 0.179}, "H6": {"Vzz_1e21_V_per_m2": 2.71, "asymmetry": 0.1, "isotope": "2H", "quadrupole_coupling_size_MHz": 0.188, "highest_NQR_line_MHz": 0.145}, "H7": {"Vzz_1e21_V_per_m2": 2.77, "asymmetry": 0.08, "isotope": "2H", "quadrupole_coupling_size_MHz": 0.192, "highest_NQR_line_MHz": 0.148}, "H8": {"Vzz_1e21_V_per_m2": 2.67, "asymmetry": 0.03, "isotope": "2H", "quadrupole_coupling_size_MHz": 0.184, "highest_NQR_line_MHz": 0.139}, "O1": {"Vzz_1e21_V_per_m2": -21.5, "asymmetry": 0.77, "isotope": "17O", "quadrupole_coupling_size_MHz": 13.3, "highest_NQR_line_MHz": 3.66}, "O2": {"Vzz_1e21_V_per_m2": -15.9, "asymmetry": 0.31, "isotope": "17O", "quadrupole_coupling_size_MHz": 9.85, "highest_NQR_line_MHz": 2.9}, "O3": {"Vzz_1e21_V_per_m2": -22.3, "asymmetry": 0.65, "isotope": "17O", "quadrupole_coupling_size_MHz": 13.8, "highest_NQR_line_MHz": 3.87}, "O4": {"Vzz_1e21_V_per_m2": -21.6, "asymmetry": 0.8, "isotope": "17O", "quadrupole_coupling_size_MHz": 13.4, "highest_NQR_line_MHz": 3.66}, "O5": {"Vzz_1e21_V_per_m2": -21.8, "asymmetry": 0.73, "isotope": "17O", "quadrupole_coupling_size_MHz": 13.5, "highest_NQR_line_MHz": 3.73}, "O6": {"Vzz_1e21_V_per_m2": -21.5, "asymmetry": 0.78, "isotope": "17O", "quadrupole_coupling_size_MHz": 13.3, "highest_NQR_line_MHz": 3.65}, "O7": {"Vzz_1e21_V_per_m2": -21.5, "asymmetry": 0.78, "isotope": "17O", "quadrupole_coupling_size_MHz": 13.3, "highest_NQR_line_MHz": 3.64}, "N1": {"Vzz_1e21_V_per_m2": -8.99, "asymmetry": 0.71, "Vzz_axis": "at 46° to its shortest bond (to N)", "isotope": "14N", "quadrupole_coupling_size_MHz": 4.44, "highest_NQR_line_MHz": 4.12}, "N2": {"Vzz_1e21_V_per_m2": -6.67, "asymmetry": 0.97, "isotope": "14N", "quadrupole_coupling_size_MHz": 3.3, "highest_NQR_line_MHz": 3.27}, "N3": {"Vzz_1e21_V_per_m2": -9.07, "asymmetry": 0.64, "Vzz_axis": "at 47° to its shortest bond (to N)", "isotope": "14N", "quadrupole_coupling_size_MHz": 4.48, "highest_NQR_line_MHz": 4.08}, "N4": {"Vzz_1e21_V_per_m2": -7.71, "asymmetry": 0.53, "Vzz_axis": "at 90° to its shortest bond (to C)", "isotope": "14N", "quadrupole_coupling_size_MHz": 3.81, "highest_NQR_line_MHz": 3.36}, "N5": {"Vzz_1e21_V_per_m2": -2.18, "asymmetry": 0.29, "Vzz_axis": "at 61° to its shortest bond (to O)", "isotope": "14N", "quadrupole_coupling_size_MHz": 1.08, "highest_NQR_line_MHz": 0.887}, "N6": {"Vzz_1e21_V_per_m2": -8.32, "asymmetry": 0.48, "Vzz_axis": "at 88° to the line to its nearest atom, an H", "isotope": "14N", "quadrupole_coupling_size_MHz": 4.11, "highest_NQR_line_MHz": 3.58}, "N7": {"Vzz_1e21_V_per_m2": -2.12, "asymmetry": 0.43, "Vzz_axis": "at 59° to its shortest bond (to O)", "isotope": "14N", "quadrupole_coupling_size_MHz": 1.05, "highest_NQR_line_MHz": 0.898}, "N8": {"Vzz_1e21_V_per_m2": -2.16, "asymmetry": 0.4, "Vzz_axis": "at 59° to its shortest bond (to O)", "isotope": "14N", "quadrupole_coupling_size_MHz": 1.07, "highest_NQR_line_MHz": 0.906}}}, "ground_state": {"method": "r²SCAN+rVV10", "program": "dft", "energy_above_hull_meV_per_atom": 524, "magnetic_order": "none"}, "notes_on_the_results": {"notes": ["By Löwdin's projections, N1's p orbital along the axis of Vzz holds 1.47 electrons, and the two across it 1.05 each on average; N3's p orbital along the axis of Vzz holds 1.46 electrons, and the two across it 1.05 each on average; N6's p orbital along the axis of Vzz holds 1.66 electrons, and the two across it 1.29 each on average. These counts move charge from anions to cations, so they compare only between sites with like neighbours, and to about 0.03 electron. In our tests such counts followed large changes of a gradient, but not always those of about 10%.", "Where the asymmetry is near 1, Vzz's sign and axis say little.", "The remaining notes are on the crystal's structure and ground state.", "Its volume ends 7% smaller than in the measured structure from which it began. The calculation leaves out thermal and zero-point expansion."]}, "run_times": {"this_property": ["r²SCAN+rVV10 single point with electric field gradients (62 atoms, 72 k-points): 27 s on 16 vCPUs (Intel Xeon).", "r²SCAN+rVV10 single point (62 atoms, 72 k-points): 29 s on 16 vCPUs (AMD EPYC).", "Together these used 15 vCPU-minutes."]}}